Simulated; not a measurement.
{"formula": "LiBaSb", "space_group": "P6_3/mmc", "property": "Seebeck coefficient against doping and temperature", "of": {"carriers": "holes"}, "method": {"name": "Boltzmann equation at a constant relaxation time, on r²SCAN's bands with spin–orbit coupling and without rVV10", "program": "The DFT code and BoltzTraP2 26.3.1", "known_error": "In our tests on 18 doped crystals with gaps under 1 eV in r²SCAN, it missed 76 measured coefficients by 24 μV/K in the median, and nine in ten by under 100. Our checks add no k-points between the lines that a note describes, so a value can occasionally be off by several times what they show, above all where many bands cross near an edge, as in a supercell."}, "notes": ["Each mass is that of one parabolic band with as many holes and the same conductivity or Seebeck coefficient. Those are of the holes alone, and count the undoped crystal's own among them.", "The values without an axis are for grains of all orientations side by side.", "While one sign of carrier conducts, the coefficient depends on how the relaxation time changes with energy, and not on its length. The second set of values has scattering in proportion to the density of states, which in doped crystals missed measurements by more, nearly always falling short, and sometimes had the wrong sign.", "The highest power factor is sought among the dopings of 10¹⁷ to 10²¹ per cm³ that give the coefficient the carriers' own sign, and leave the Fermi level within 0.5 eV of the gap.", "Doping only moves the Fermi level in the static crystal's bands, which is crude at 10²¹ per cm³. Phonon drag and polarons are left out, and whether the crystal can be so doped or so heated isn't calculated.", "The remaining notes are on the crystal's structure and ground state.", "Without spin–orbit coupling, a narrow gap in r²SCAN+rVV10 of a compound of Sb, Te, Hg or Tl can be too wide as well as too narrow.", "With spin–orbit coupling a gap in r²SCAN+rVV10 is usually too narrow, so it needn't be nearer the real one than the gap without."], "caution": "Some of these results are doubtful; see the notes after them.", "structure": {"cell": {"a": 4.905, "c": 9.107}, "sites": [["Li", "2c", "1/3", "2/3", 0.25], ["Ba", "2a", 0, 0, 0], ["Sb", "2d", "1/3", "2/3", 0.75]], "relaxed_in": "r²SCAN+rVV10", "starting_structure": "a measured one from the Crystallography Open Database"}, "values": {"net_doping_per_cm3": [1e+18, 1e+19, 1e+20, 1e+21], "seebeck_coefficient_microvolt_per_K": {"300 K": [399, 213, 73, 21], "600 K": [500, 306, 134, 42], "900 K": [436, 363, 182, 65]}, "seebeck_coefficient_with_scattering_by_density_of_states_microvolt_per_K": {"300 K": [322, 149, 36, -8], "600 K": [429, 237, 76, -13], "900 K": [447, 291, 113, -11]}, "seebeck_coefficient_by_axis_microvolt_per_K": {"a": {"300 K": [408, 219, 74, 21], "600 K": [505, 309, 136, 43], "900 K": [410, 366, 184, 68]}, "c": {"300 K": [384, 203, 71, 21], "600 K": [492, 299, 130, 40], "900 K": [487, 358, 178, 60]}}, "conductivity_over_relaxation_time_1e18_per_ohm_m_s": {"300 K": [0.078, 0.76, 6.5, 34], "600 K": [0.068, 0.67, 6.0, 33], "900 K": [0.071, 0.59, 5.3, 31]}, "conductivity_over_relaxation_time_by_axis_1e18_per_ohm_m_s": {"a": {"300 K": [0.07, 0.7, 6.3, 34], "600 K": [0.065, 0.64, 5.8, 33], "900 K": [0.07, 0.57, 5.2, 31]}, "c": {"300 K": [0.094, 0.87, 7.0, 35], "600 K": [0.076, 0.74, 6.3, 33], "900 K": [0.073, 0.63, 5.6, 31]}}, "undoped_seebeck_coefficient_microvolt_per_K": {"600 K": -16, "900 K": -30}, "undoped_seebeck_coefficient_with_scattering_by_density_of_states_microvolt_per_K": {"600 K": 460, "900 K": 309}, "undoped_seebeck_coefficient_by_axis_microvolt_per_K": {"a": {"600 K": -148, "900 K": -115}, "c": {"600 K": 343, "900 K": 202}}, "undoped_conductivity_over_relaxation_time_1e18_per_ohm_m_s": {"600 K": 0.0012, "900 K": 0.039}, "undoped_conductivity_over_relaxation_time_by_axis_1e18_per_ohm_m_s": {"a": {"600 K": 0.0013, "900 K": 0.043}, "c": {"600 K": 0.00099, "900 K": 0.032}}, "undoped_carriers_of_each_sign_per_cm3": {"600 K": 9300000000000000.0, "900 K": 3.4e+17}, "fermi_level_below_the_valence_band_top_eV": {"300 K": [-0.05, 0.02, 0.15, 0.47], "600 K": [-0.16, -0.04, 0.12, 0.46], "900 K": [-0.3, -0.12, 0.08, 0.43]}, "conductivity_mass_in_electron_masses": {"300 K": [0.36, 0.37, 0.43, 0.82], "600 K": [0.41, 0.42, 0.47, 0.85], "900 K": [0.48, 0.48, 0.53, 0.91]}, "seebeck_mass_in_electron_masses": {"300 K": [0.48, 0.5, 0.54, 0.69], "600 K": [0.53, 0.53, 0.56, 0.7], "900 K": [0.56, 0.57, 0.59, 0.74]}, "highest_power_factor_over_relaxation_time_1e10_W_per_m_K2_s": {"300 K": 4.1, "600 K": 11, "900 K": 18}, "doping_at_that_power_factor_per_cm3": {"300 K": 3e+19, "600 K": 9e+19, "900 K": 2e+20}, "seebeck_coefficient_at_that_power_factor_microvolt_per_K": {"300 K": 129, "600 K": 141, "900 K": 146}, "gap_of_these_bands_eV": 0.88}, "ground_state": {"method": "r²SCAN+rVV10", "program": "dft", "energy_above_hull_meV_per_atom": 0, "magnetic_order": "none"}, "notes_on_the_results": {"notes": ["The undoped crystal's own electrons and holes change the coefficient by 10 μV/K or more up to 10¹⁸ per cm³ at 900 K, and the second set's often at heavier doping and lower temperature too. Those values hang on the gap, and on giving electrons and holes the same relaxation time. r²SCAN usually makes a gap too narrow. HSE06 gives these bands a gap of 1.04 eV.", "The bands have a gap of 0.88 eV, against a gap of 1.07 eV without spin–orbit coupling.", "Within 0.3 eV of their top, the valence bands have maxima at Γ (one valley) and at Γ (one valley, 0.02 eV lower).", "The sums count the calculated bands' states within 1.2 eV of the band edges, with BoltzTraP2's limit on the Fermi function's argument (fd._FD_XMAX) set to 60. For the second set, our script finds the mean squared velocity at each energy in bins of 0.005 meV, on up to eight randomly shifted k-meshes.", "BoltzTraP2 interpolated the bands from 333 k-points that symmetry leaves distinct, and misses further points near the edges by about 1 meV. The crystal's lattice planes lie up to 9.1 Å apart, so each k-point near a band edge was put on a line of 16 across the zone, at right angles to those planes. As a check, the sums were repeated with lines of half as many, and with a Fourier series that is smoother from one line to the next, each time with other random shifts. That changes the given tables of Seebeck coefficients and conductivities by 1% or less, with a coefficient's size taken as at least 86 μV/K and at most 500.", "The undoped values hang on the gap, and the coefficient above all on the assumption that electrons and holes have the same relaxation time. At 600 and 900 K the two sets disagree even in its sign, so the bands alone don't settle it. At 600 K they hold only for a perfect crystal, since a real one's defects can outnumber so few carriers. At 300 K so few carriers cross the gap that they aren't given."]}, "run_times": {"this_property": ["r²SCAN single point, 2 runs (6 atoms): 5 s (75 k-points) and 8 s (256 k-points) on 4 vCPUs (AMD EPYC).", "r²SCAN single point with band energies, 2 runs (6 atoms, 75 k-points): 7 s (bands at 56 k-points) and 10 s (bands at 18 k-points) on 4 vCPUs (AMD EPYC).", "r²SCAN+SOC single point with band energies, 3 runs (6 atoms, 75 k-points): from 6 s (bands at 30 k-points) to 13 s (bands at 77 k-points) on 16 vCPUs (AMD EPYC), summing to 32 s.", "r²SCAN+SOC single point with band energies (6 atoms, 75 k-points, bands at 193 k-points): 3.1 min on 4 vCPUs (Intel Xeon).", "BoltzTraP2, band interpolation and Boltzmann transport, 3 runs (6 atoms, 8 bands): from 15 s (285 irreducible k-points) to 18 s (333 irreducible k-points) on 4 vCPUs (AMD EPYC), summing to 49 s.", "BoltzTraP2, band interpolation and search for valleys (6 atoms, 8 bands, 146 irreducible k-points): 2 s on 4 vCPUs (Intel Xeon).", "Together these used 26 vCPU-minutes."]}}